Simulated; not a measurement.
{"material": "amorphous SiO₂/largely crystalline HfO₂ with an oxide layer of Ac, at 10.9×10¹⁴ cations/cm²", "family": "thinner and thicker dipole layers between amorphous silica and largely crystalline hafnia", "design": {"dopant": "Ac", "codopant": null, "share": 50, "cations": 12}, "added_cations_1e14_per_cm2": {"Ac": 10.88}, "method": "Learned potentials made this structure. NEP89 quenched the two films, and PET-MAD relaxed them, and then, with every mass set to 25 u, melted the middle of the stack at 5000 K, held it at 3200 K for 4.5 ps, cooled it to 1400 K in 9 ps and then to 100 K, and relaxed it. r²SCAN at 500 eV (PAW, Γ point, dipole correction) then relaxed it for up to 12 steps, towards 0.12 eV/Å. Atoms tagged 0 stayed where the potentials put them, and those tagged 2 moved as one body. The undoped stacks' and crystalline oxides' values were calculated beforehand in the DFT code, with the same PAW files. A threshold shift is the vacuum step of a blank, which is the same stack with a layer of HfO₂, less this stack's. The blank's layer has as many cations as this one. What HSE06 adds to the blank is taken from a blank with eight. No cell was tested for whether bonds still join the silica to the hafnia.", "check_against_measurements": "At this dose the method failed its check. With La, Al and Y, mean shifts from the blank were 0.37 V off, where predicting no shift gives 0.29, though the three came out in the measured order. From the stack with no layer, which wasn't the check's zero, they were 0.20 V off. The measured values were interpolated or scaled from other doses, and the other elements and quantities are unchecked at this one. No measured shift was compared for Ac.", "limits": "There is no silicon channel, gate metal or fixed charge, and the layer was put at the interface by hand. The potentials have no explicit long-range electrostatics. PET-MAD's energies favour large dipoles more than r²SCAN's do, so it probably exaggerates differences between layers. The slab's free faces can set its gap. The melt's height is fixed by an assumed volume for each oxide, which the added thickness mostly repeats.", "note": "This is one small glass. Its step scatters from glass to glass by 0.6 to 1.2 V, depending on the layer, so only the mean of many is a prediction. A state's shares are as the DFT code divides it among the atoms, and another division would give other shares.", "zero_of_the_shifts": "The blank only adds HfO₂ to HfO₂, which should shift nothing, yet its vacuum step lies 0.41 ± 0.05 V from that of the stack with no layer, for an unknown cause. So the zero of these shifts is unsure by about that much, and those from the blank were mostly more negative than the measured ones.", "threshold_shift_of_all_cells_V": {"mean": -0.761, "standard_error": 0.081, "cells": 127, "mean_from_the_stack_with_no_layer": -0.349}, "r2SCAN": {"vacuum_step_hafnia_less_silica_eV": -1.407, "slab_gap_eV": 3.688, "highest_filled_state_shares": {"O": 0.89, "Si": 0.0, "Hf": 0.0, "Ac": 0.1}, "lowest_empty_state_shares": {"O": 0.41, "Si": 0.0, "Hf": 0.58, "Ac": 0.01}, "threshold_shift_V": -0.371, "largest_force_left_eV_per_angstrom": 0.14, "dopants": {"Ac": {"effective_coordination_number": 5.63, "oxygen_bond_angstrom": 2.526, "share_of_its_oxygens_on_Si": 0.42, "share_of_its_oxygens_on_Hf": 0.45}}, "Si_O_Si_bridges": 40, "oxygens_on_one_Si": 16, "O_O_bonds": 0}, "structure_from_the_learned_potentials": {"cell_angstrom": [10.5, 10.5, 31.0], "elements": "O O O Si O O Si Si O O O O O O Si O O Si Si O O O Si O O Si Si Si Si O O O Si Si O O O O O O O O O Si O Si O O O O O O Si Si Si O Si O Si O Si O O Si O Si Si O O O O O O O Hf O O O Hf O O O Hf O O O O Hf Hf Hf O Hf Hf Hf O Hf Hf O Hf O Hf Hf O O O Hf Hf O O O O O Hf O O O Hf O O O Hf Hf O Hf O Hf Hf O O O O O O O O O Hf O O O O O O O O O O O O O O Ac Ac Ac O Ac O Ac O O O Ac O Ac O Ac Ac Ac O Ac Ac O O O", "tags": "001010111011001110000110000011110101011110001100110011000111111100001100212122211211121222112121112111212212211112122212222121111112221122221212111111111111111111111111111111", "positions_angstrom": [[1.993, 1.491, 8.614], [4.124, 2.274, 7.217], [5.124, 7.636, 13.332], [9.264, 4.665, 5.692], [7.322, 7.937, 11.98], [5.684, 2.677, 5.185], [4.987, 9.616, 9.22], [4.679, 3.476, 16.207], [8.655, 9.122, 9.951], [8.797, 4.752, 7.247], [3.125, 6.468, 10.438], [1.009, 5.631, 9.257], [2.145, 7.383, 7.677], [10.11, 0.345, 8.369], [7.159, 5.09, 10.554], [8.826, 8.196, 18.662], [3.196, 3.809, 9.436], [0.971, 0.713, 7.606], [4.201, 2.12, 5.611], [4.209, 0.537, 5.249], [8.827, 8.846, 5.702], [3.34, 2.59, 16.619], [8.638, 10.467, 8.978], [0.707, 1.694, 6.324], [6.186, 9.282, 5.682], [2.077, 8.446, 6.444], [9.853, 7.606, 6.012], [4.667, 9.713, 6.07], [5.188, 0.885, 11.665], [6.001, 5.643, 11.574], [3.606, 1.178, 11.838], [6.68, 4.472, 9.124], [0.854, 7.152, 8.642], [8.807, 2.554, 10.58], [7.365, 2.613, 7.316], [9.102, 3.364, 9.214], [4.688, 10.034, 7.658], [3.61, 9.014, 9.801], [0.739, 9.884, 13.967], [1.096, 8.175, 9.888], [5.0, 4.446, 17.509], [10.065, 7.369, 7.638], [2.804, 2.816, 5.038], [7.881, 3.848, 8.234], [5.399, 0.435, 10.091], [5.407, 9.229, 13.832], [1.689, 9.894, 7.049], [1.978, 3.761, 7.315], [1.948, 4.433, 11.576], [7.954, 6.459, 10.078], [3.549, 8.567, 5.769], [7.71, 10.076, 7.705], [6.389, 6.768, 12.72], [2.283, 5.056, 10.146], [2.926, 2.761, 8.184], [8.186, 3.61, 5.019], [1.425, 3.113, 5.93], [6.148, 8.465, 9.54], [2.608, 8.02, 10.598], [5.803, 10.129, 12.551], [7.509, 8.028, 10.323], [4.067, 9.772, 14.508], [5.885, 2.205, 12.299], [8.79, 6.628, 18.816], [9.304, 6.249, 5.276], [7.235, 2.443, 5.694], [7.643, 9.903, 6.095], [7.726, 0.898, 5.403], [8.118, 1.172, 9.949], [7.526, 5.682, 18.429], [0.268, 4.088, 5.359], [0.856, 7.983, 5.461], [8.231, 4.841, 25.928], [6.628, 7.108, 20.721], [1.687, 3.088, 25.552], [1.015, 3.295, 21.406], [8.229, 1.342, 25.924], [0.215, 10.089, 24.167], [9.602, 8.338, 24.453], [1.083, 0.671, 18.556], [5.847, 1.133, 18.549], [0.213, 3.09, 24.165], [5.259, 1.129, 20.406], [8.883, 1.046, 14.533], [4.074, 6.79, 19.956], [2.938, 10.096, 23.969], [1.766, 5.737, 20.238], [1.688, 10.089, 25.554], [1.688, 6.588, 25.548], [6.938, 6.589, 25.556], [7.918, 3.835, 11.337], [0.256, 1.6, 20.03], [4.354, 8.341, 24.45], [2.797, 9.91, 21.864], [2.982, 8.341, 25.92], [8.274, 10.23, 21.752], [5.312, 8.416, 19.959], [6.563, 9.874, 20.739], [6.934, 3.088, 25.553], [3.937, 10.012, 20.12], [8.184, 3.142, 21.899], [8.046, 6.524, 21.947], [0.539, 1.34, 25.98], [4.199, 8.298, 22.246], [2.982, 4.838, 25.919], [9.601, 1.339, 24.453], [10.1, 5.979, 15.764], [5.79, 8.343, 25.981], [5.464, 3.088, 24.162], [0.327, 3.999, 16.327], [9.368, 1.415, 22.296], [6.949, 4.742, 21.872], [9.218, 3.744, 17.687], [2.94, 6.591, 23.964], [4.093, 1.238, 22.307], [5.466, 6.591, 24.166], [4.349, 1.338, 24.453], [0.541, 4.842, 25.978], [1.718, 8.33, 21.367], [8.189, 10.089, 23.969], [6.937, 10.089, 25.553], [9.6, 4.84, 24.453], [8.232, 8.339, 25.926], [2.9, 2.906, 21.859], [0.541, 8.336, 25.979], [2.927, 6.715, 21.67], [0.082, 4.769, 20.451], [5.717, 8.615, 18.048], [9.272, 6.387, 20.371], [9.261, 0.17, 20.024], [9.504, 4.865, 22.31], [8.188, 6.589, 23.97], [0.216, 6.588, 24.159], [5.79, 4.839, 25.977], [6.821, 1.816, 21.436], [3.778, 4.799, 22.151], [4.353, 4.839, 24.448], [5.788, 1.338, 25.979], [2.935, 3.085, 23.966], [2.98, 1.341, 25.928], [4.072, 2.829, 20.198], [8.186, 3.093, 23.969], [1.69, 0.959, 21.291], [5.468, 10.09, 24.16], [1.75, 2.066, 13.759], [8.644, 7.263, 16.124], [8.914, 3.396, 19.978], [6.537, 9.118, 15.0], [2.361, 9.558, 16.597], [5.803, 2.431, 15.682], [4.306, 4.591, 15.067], [1.29, 0.583, 11.986], [7.932, 10.305, 17.895], [2.238, 4.712, 17.686], [8.947, 8.407, 22.257], [4.352, 0.207, 16.77], [9.908, 9.721, 16.558], [7.617, 2.828, 14.003], [0.588, 3.409, 18.88], [10.062, 5.775, 18.178], [0.025, 6.948, 14.142], [0.885, 8.805, 18.247], [9.855, 2.092, 11.659], [8.996, 9.037, 14.326], [7.127, 6.022, 13.905], [5.567, 4.847, 19.934], [0.609, 1.266, 15.786], [2.207, 8.073, 14.44], [2.402, 8.588, 12.072], [3.459, 3.408, 12.988], [6.459, 6.425, 16.201], [1.392, 6.68, 16.518], [8.356, 4.53, 16.006], [9.06, 1.877, 17.398]]}, "structure_after_r2SCAN": {"cell_angstrom": [10.5, 10.5, 31.0], "elements": "O O O Si O O Si Si O O O O O O Si O O Si Si O O O Si O O Si Si Si Si O O O Si Si O O O O O O O O O Si O Si O O O O O O Si Si Si O Si O Si O Si O O Si O Si Si O O O O O O O Hf O O O Hf O O O Hf O O O O Hf Hf Hf O Hf Hf Hf O Hf Hf O Hf O Hf Hf O O O Hf Hf O O O O O Hf O O O Hf O O O Hf Hf O Hf O Hf Hf O O O O O O O O O Hf O O O O O O O O O O O O O O Ac Ac Ac O Ac O Ac O O O Ac O Ac O Ac Ac Ac O Ac Ac O O O", "tags": "001010111011001110000110000011110101011110001100110011000111111100001100212122211211121222112121112111212212211112122212222121111112221122221212111111111111111111111111111111", "positions_angstrom": [[1.993, 1.491, 8.614], [4.124, 2.274, 7.217], [4.896, 7.643, 13.211], [9.264, 4.665, 5.692], [7.166, 7.938, 11.952], [5.684, 2.677, 5.185], [4.945, 9.609, 9.215], [4.181, 3.642, 16.07], [8.613, 9.152, 9.978], [8.797, 4.752, 7.247], [3.037, 6.467, 10.448], [0.98, 5.623, 9.207], [2.145, 7.383, 7.677], [10.11, 0.345, 8.369], [7.007, 5.166, 10.441], [8.427, 8.332, 18.518], [3.187, 3.827, 9.417], [0.971, 0.713, 7.606], [4.201, 2.12, 5.611], [4.209, 0.537, 5.249], [8.827, 8.846, 5.702], [2.948, 2.676, 16.577], [8.618, 10.483, 8.982], [0.707, 1.694, 6.324], [6.186, 9.282, 5.682], [2.077, 8.446, 6.444], [9.853, 7.606, 6.012], [4.667, 9.713, 6.07], [5.008, 0.903, 11.587], [5.781, 5.756, 11.343], [3.426, 1.178, 11.692], [6.632, 4.532, 8.992], [0.854, 7.152, 8.642], [8.619, 2.597, 10.636], [7.365, 2.613, 7.316], [9.044, 3.376, 9.273], [4.688, 10.034, 7.658], [3.581, 8.969, 9.772], [0.345, 9.902, 13.814], [1.052, 8.192, 9.858], [4.672, 4.543, 17.359], [10.065, 7.369, 7.638], [2.804, 2.816, 5.038], [7.881, 3.848, 8.234], [5.327, 0.449, 10.038], [5.064, 9.241, 13.747], [1.689, 9.894, 7.049], [1.978, 3.761, 7.315], [1.816, 4.394, 11.52], [7.898, 6.495, 10.038], [3.549, 8.567, 5.769], [7.71, 10.076, 7.705], [6.145, 6.77, 12.592], [2.223, 5.043, 10.134], [2.926, 2.761, 8.184], [8.186, 3.61, 5.019], [1.425, 3.113, 5.93], [6.123, 8.481, 9.482], [2.55, 8.027, 10.595], [5.566, 10.14, 12.5], [7.451, 8.05, 10.312], [3.69, 9.752, 14.358], [5.713, 2.23, 12.169], [8.257, 6.77, 18.638], [9.304, 6.249, 5.276], [7.235, 2.443, 5.694], [7.643, 9.903, 6.095], [7.726, 0.898, 5.403], [8.065, 1.189, 9.915], [6.876, 6.024, 18.31], [0.268, 4.088, 5.359], [0.856, 7.983, 5.461], [7.716, 4.989, 25.739], [6.105, 7.285, 20.668], [1.172, 3.236, 25.363], [0.562, 3.505, 21.266], [7.714, 1.49, 25.735], [-0.299, 10.237, 23.978], [9.087, 8.486, 24.264], [0.952, 0.726, 18.342], [5.462, 1.302, 18.317], [-0.301, 3.238, 23.976], [4.83, 1.3, 20.14], [8.404, 1.121, 14.799], [3.6, 6.975, 19.762], [2.424, 10.244, 23.78], [1.216, 6.02, 20.022], [1.173, 10.237, 25.365], [1.173, 6.736, 25.359], [6.424, 6.737, 25.367], [7.686, 3.902, 11.265], [-0.093, 1.66, 19.6], [3.839, 8.489, 24.261], [2.359, 10.104, 21.648], [2.467, 8.489, 25.731], [7.901, 10.34, 21.496], [4.883, 8.581, 19.773], [6.163, 10.053, 20.516], [6.42, 3.236, 25.364], [3.524, 10.165, 19.931], [7.754, 3.29, 21.678], [7.568, 6.664, 21.762], [0.024, 1.488, 25.791], [3.704, 8.46, 22.093], [2.467, 4.986, 25.729], [9.087, 1.487, 24.264], [9.604, 6.018, 15.625], [5.276, 8.491, 25.792], [4.949, 3.236, 23.973], [-0.107, 4.038, 16.156], [8.842, 1.547, 22.16], [6.511, 4.884, 21.744], [8.864, 3.769, 17.544], [2.426, 6.739, 23.775], [3.649, 1.388, 22.135], [4.952, 6.739, 23.977], [3.834, 1.486, 24.264], [0.026, 4.99, 25.789], [1.262, 8.546, 21.142], [7.675, 10.238, 23.78], [6.422, 10.237, 25.363], [9.085, 4.988, 24.264], [7.717, 8.487, 25.737], [2.422, 3.043, 21.648], [0.026, 8.484, 25.79], [2.444, 6.89, 21.43], [-0.388, 4.917, 20.266], [5.25, 8.753, 17.87], [8.755, 6.514, 20.189], [8.99, 0.193, 19.869], [9.054, 5.018, 22.148], [7.674, 6.737, 23.781], [-0.299, 6.737, 23.97], [5.275, 4.987, 25.788], [6.349, 2.062, 21.144], [3.285, 4.973, 21.97], [3.838, 4.987, 24.259], [5.273, 1.487, 25.79], [2.42, 3.233, 23.776], [2.466, 1.489, 25.739], [3.584, 2.967, 19.994], [7.671, 3.241, 23.779], [1.264, 1.155, 21.08], [4.953, 10.238, 23.971], [1.614, 1.993, 13.708], [8.172, 7.323, 15.982], [8.404, 3.667, 19.763], [6.137, 9.152, 14.968], [2.01, 9.429, 16.468], [5.216, 2.765, 15.19], [3.515, 4.845, 15.137], [1.115, 0.579, 11.912], [7.557, 10.378, 17.6], [1.853, 4.842, 17.493], [8.526, 8.539, 22.113], [3.889, 0.261, 16.62], [9.603, 9.711, 16.459], [7.386, 2.983, 13.867], [0.22, 3.579, 18.746], [9.461, 5.804, 18.022], [-0.436, 6.937, 14.0], [0.489, 8.767, 18.172], [9.514, 2.143, 11.845], [8.61, 9.113, 14.209], [6.756, 5.875, 13.751], [5.111, 4.977, 19.8], [0.3, 1.247, 15.676], [1.798, 8.049, 14.378], [2.297, 8.635, 12.035], [3.342, 3.362, 12.996], [5.964, 6.532, 16.049], [0.844, 6.751, 16.428], [7.868, 4.526, 15.958], [8.989, 1.852, 17.699]]}, "run_times": ["melt and quench of 2 cells with the learned potential PET-MAD, 64 runs (174 atoms): 2,699 to 5,147 s each on 4 vCPUs (AMD EPYC, Intel Xeon).", "r²SCAN relaxation, 128 runs (174 atoms): 419 to 4,135 s each on 16 vCPUs (AMD EPYC, Intel Xeon).", "a step, with no result as it stopped with an error, 8 runs: 7 to 9 s each on 16 vCPUs (AMD EPYC, Intel Xeon)."]}